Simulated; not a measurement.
{"formula": "Y6GeS4", "space_group": "Cmcm", "property": "electric field gradients and quadrupole couplings", "method": {"name": "r²SCAN", "program": "dft", "known_error": "In our tests on 74 crystals, 83 quadrupole couplings of various elements lay typically 10% from the measured ones, and within 25% four times in five, though small ones can be far off."}, "notes": ["The gradients are for atoms at rest. Vzz is the tensor's principal value of largest size. A coupling is the size of eQVzz/h, for the isotope's tabulated quadrupole moment Q (Stone, IAEA, INDC(NDS)-0833, 2021). A site's number counts its element's sites in the structure's order."], "caution": "Some of these results are doubtful; see the notes after them.", "structure": {"cell": {"a": 3.957, "b": 12.801, "c": 19.808}, "sites": [["Y", "4a", 0, 0, 0], ["Y", "4c", 0, 0.1698, 0.25], ["Y", "8f", 0, 0.2723, 0.5854], ["Y", "8f", 0, 0.4513, 0.165], ["Ge", "4c", 0, 0.8345, 0.25], ["S", "8f", 0, 0.0905, 0.124], ["S", "8f", 0, 0.3621, 0.0402]], "relaxed_in": "r²SCAN", "starting_structure": "a calculated one from the Alexandria database"}, "values": {"sites": {"Y1": {"Vzz_1e21_V_per_m2": -2.82, "asymmetry": 0.1}, "Y2": {"Vzz_1e21_V_per_m2": -3.54, "asymmetry": 0.54}, "Y3": {"Vzz_1e21_V_per_m2": 1.33, "asymmetry": 0.17}, "Y4": {"Vzz_1e21_V_per_m2": -2.13, "asymmetry": 0.29}, "Ge": {"Vzz_1e21_V_per_m2": -9.25, "asymmetry": 0.85, "isotope": "73Ge", "quadrupole_coupling_size_MHz": 43.9, "highest_NQR_line_MHz": 6.86}, "S1": {"Vzz_1e21_V_per_m2": -1.4, "asymmetry": 0.08, "Vzz_axis": "at 17° to its shortest bond (to Y)", "isotope": "33S", "quadrupole_coupling_size_MHz": 2.35, "highest_NQR_line_MHz": 1.18}, "S2": {"Vzz_1e21_V_per_m2": 0.62, "asymmetry": 0.9, "Vzz_axis": "along a", "isotope": "33S", "quadrupole_coupling_size_MHz": 1.05, "highest_NQR_line_MHz": 0.591}}}, "ground_state": {"method": "r²SCAN", "program": "dft", "energy_above_hull_meV_per_atom": 24, "magnetic_order": "none"}, "notes_on_the_results": {"notes": ["At S2, a coarser mesh of k-points changes the gradient by 6%.", "By Löwdin's projections, S1's p orbital along the axis of Vzz holds 1.57 electrons, and the two across it 1.56 each on average; S2's p orbital along the axis of Vzz holds 1.56 electrons, and the two across it 1.57 each on average. These counts move charge from anions to cations, so they compare only between sites with like neighbours, and to about 0.03 electron. In our tests an imbalance of under 0.2 electron followed the gradient poorly.", "At Y1, Y2, Y3, Y4 and Ge, a coarser mesh of k-points may change the gradient by up to a quarter, or by 0.04 × 10²¹ V/m² where it is small.", "Where the asymmetry is near 1, Vzz's sign and axis say little."]}, "run_times": {"this_property": ["r²SCAN single point with electric field gradients, 2 runs (22 atoms): 18 s (216 k-points) and 35 s (480 k-points) on 16 vCPUs (AMD EPYC).", "r²SCAN single point (22 atoms, 216 k-points): 24 s on 16 vCPUs (AMD EPYC).", "Together these used 21 vCPU-minutes."]}}